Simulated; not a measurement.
{"formula": "Ag2HfTeO6", "space_group": "R3", "property": "Raman spectrum", "method": {"name": "harmonic modes at Γ, from force constants, Born charges and Raman tensors by perturbation theory in r²SCAN, with Placzek's formula for a powder's areas at 532 nm and 300 K, off resonance", "program": "The DFT code, with our own scripts for the modes, their symmetries and their areas", "known_error": "In our tests on 40 insulators, half of 110 measured Raman lines were met within 1.4%, and nine in ten within 7%; the line of largest area was the one that is measured strongest in 8 of 10 crystals (whose spectra we took from memory), and no efficiency was set against a measured one."}, "notes": ["Strongest means of largest area. Widths aren't calculated, and a narrow line may stand taller.", "Only a few kinds of bond are examined in naming a mode's motion, so it may also stretch others.", "Polar modes are given at their transverse frequencies, with only the Raman area that is scattered within about 15 cm⁻¹ of those. Their longitudinal and oblique waves scatter at other frequencies, and are left out of the lines, the total and the shares.", "Wavevectors q are in the reciprocal axes of the conventional cell.", "The values leave out spin–orbit coupling.", "The remaining notes are on the crystal's structure and ground state.", "r²SCAN puts Cu's and Ag's filled d levels too high, so such a compound's gap is typically 0.8 to 1.5 eV too narrow, and can close."], "caution": "Some of these results are doubtful; see the notes after them.", "structure": {"cell": {"a": 5.444, "c": 16.259}, "sites": [["Ag", "3a", 0, 0, 0], ["Ag", "3a", 0, 0, 0.2729], ["Hf", "3a", 0, 0, 0.4749], ["Te", "3a", 0, 0, 0.7951], ["O", "9b", 0.0625, 0.6991, 0.5335], ["O", "9b", 0.0658, 0.344, 0.398]], "relaxed_in": "r²SCAN", "starting_structure": "a calculated one, made by putting other elements into a structure from the Materials Project or the Crystallography Open Database and relaxing it with the learned potential PET-OMat"}, "values": {"lines_allowed_by_symmetry": 18, "strongest_line_cm-1": 626, "strongest_line_percent_of_area": 52, "strongest_line_efficiency_1e-9_per_cm_per_sr": 1900, "total_efficiency_1e-9_per_cm_per_sr": 3600, "lines": [{"frequency_cm-1": 73, "symmetry": "E", "area_percent_of_strongest": 2, "kinetic_energy_and_motion": "Ag 98%"}, {"frequency_cm-1": 76, "symmetry": "A", "area_percent_of_strongest": 5, "kinetic_energy_and_motion": "Ag 90%"}, {"frequency_cm-1": 86, "symmetry": "E", "area_percent_of_strongest": "<1", "kinetic_energy_and_motion": "Ag 65%, Hf 19%"}, {"frequency_cm-1": 101, "symmetry": "A", "area_percent_of_strongest": "<1", "kinetic_energy_and_motion": "Ag 54%, Hf 39%"}, {"frequency_cm-1": 105, "symmetry": "A", "area_percent_of_strongest": 1, "kinetic_energy_and_motion": "Te 40%, Hf 22%, O 20%"}, {"frequency_cm-1": 189, "symmetry": "E", "area_percent_of_strongest": 14, "kinetic_energy_and_motion": "O 90%"}, {"frequency_cm-1": 242, "symmetry": "E", "area_percent_of_strongest": 1, "kinetic_energy_and_motion": "Hf 42%, O 33%, Te 23%"}, {"frequency_cm-1": 269, "symmetry": "A", "area_percent_of_strongest": 1, "kinetic_energy_and_motion": "O 86%"}, {"frequency_cm-1": 278, "symmetry": "A", "area_percent_of_strongest": 1, "kinetic_energy_and_motion": "O 99%"}, {"frequency_cm-1": 322, "symmetry": "E", "area_percent_of_strongest": 1, "kinetic_energy_and_motion": "O 77%, Te 22%"}, {"frequency_cm-1": 428, "symmetry": "E", "area_percent_of_strongest": 3, "kinetic_energy_and_motion": "O 89%"}, {"frequency_cm-1": 497, "symmetry": "E", "area_percent_of_strongest": 8, "kinetic_energy_and_motion": "O 97%"}, {"frequency_cm-1": 498, "symmetry": "A", "area_percent_of_strongest": 1, "kinetic_energy_and_motion": "O 82%"}, {"frequency_cm-1": 525, "symmetry": "E", "area_percent_of_strongest": 1, "kinetic_energy_and_motion": "O 98%; stretches Te–O"}, {"frequency_cm-1": 570, "symmetry": "A", "area_percent_of_strongest": 3, "kinetic_energy_and_motion": "O 90%; stretches Te–O"}, {"frequency_cm-1": 623, "symmetry": "E", "area_percent_of_strongest": 8, "kinetic_energy_and_motion": "O 94%; stretches Te–O"}, {"frequency_cm-1": 626, "symmetry": "A", "area_percent_of_strongest": 100, "kinetic_energy_and_motion": "O 99%"}, {"frequency_cm-1": 667, "symmetry": "A", "area_percent_of_strongest": 39, "kinetic_energy_and_motion": "O 100%"}], "optical_modes_by_where_symmetry_allows_them": {"Raman and infrared": "9A + 9E"}, "mean_electronic_permittivity": 4.43}, "ground_state": {"method": "r²SCAN", "program": "dft", "energy_above_hull_meV_per_atom": 42, "magnetic_order": "none"}, "notes_on_the_results": {"notes": ["In the vibration at 626 cm⁻¹, with the largest move of an atom taken as 0.1 Å, the first-order changes of length include +0.03 to +0.09 Å for Te–O (1.93 to 1.96 Å long, and changing most at 1.93), +0.03 to +0.06 Å for Hf–O (2.06 to 2.13 Å long, and changing most at 2.06) and −0.08 to −0.06 Å for Ag–O (2.39 to 2.67 Å long, and changing most at 2.39).", "For the three strongest lines, the sites with at least 15% of the kinetic energy are: O2 (61%) and O1 (38%) in the A line at 626 cm⁻¹; O1 (61%) and O2 (39%) in the A line at 667 cm⁻¹; O1 (46%) and O2 (43%) in the E line at 189 cm⁻¹. An element's sites are numbered in the structure's order.", "With a least direct gap of only 1.23 eV in r²SCAN, the Raman strengths are rough, and in our test a gap of 1.2 eV gave ZnO the wrong strongest line. They grow fast as a gap narrows, so any error in the gap shows in them, and a laser of 2.33 eV that is near the real gap, or above it, gives other strengths, by resonance.", "Its harmonic spectrum, by frozen waves, has a mode of 14i cm⁻¹ at q = (0, 0, 3/2), so the crystal may distort at 0 K, and all of this is for the undistorted structure."]}, "run_times": {"this_property": ["r²SCAN DFPT Γ-point phonons, permittivity and Born charges with their ground state (10 atoms, 196 k-points, further k-points of its own for the field's response): 67 s on 16 vCPUs (Intel Xeon).", "r²SCAN DFPT Raman tensors and χ⁽²⁾ with their ground state (10 atoms, 5×5×5 k-mesh, 7×7×7 k-mesh for the density and further k-points of its own for the field's response): 2.3 min on 16 vCPUs (AMD EPYC).", "Together these used 55 vCPU-minutes."]}}